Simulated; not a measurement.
{"material": "Fd-3m LaMg₂(100) on Fm-3m NbN(100)", "family": "joints between two conductors", "design": {"substrate": "NbN", "film": "LaMg2", "fit": 1}, "method": "One abrupt interface between two stoichiometric slabs in vacuum, at 0 K, with the film strained to the substrate. Indices are on the axes of each space group's standard setting. Each crystal was relaxed beforehand in r²SCAN+rVV10 in VASP. The learned potential PET-MAD ranked its faces and endings, and with D3 chose the arrangement, and but for magnetic metals and some other magnets set the film's thinning and inner displacements and each slab's far face, which DFT holds as they are. r²SCAN+rVV10 in our DFT code (PAW, 480 eV, dipole correction) relaxed up to 6 Å on each side of the interface, and the same atoms of each slab alone, for up to three pairs of endings. The values are those of the pair with the highest work of separation less the cost of its two cuts, which is the potential's less what the bare slabs gain in DFT.", "check_against_measurements": {"summary": "The works were compared with published values for 30 pairs. The 6 pairs of solid elements, whose values rest on estimated surface energies, were 0.27 J/m² off (root mean square), but the 24 of a metal on a carbide, nitride or boride, mostly measured as liquid drops and then raised by 28% (the median by which the solid metals' calculated surface energies exceed their liquids' measured surface tensions), were 1.3 J/m² too high on average, and their differences hardly beat predicting none (1.15 against 1.26 J/m²). The work functions of 41 faces, nearly all of elements, were 0.31 eV off, and 0.11 eV too low on average. Works between other compounds, and the distance, are unchecked. About a fifth of the library was added after this comparison: most of its magnets, ordered alloys and semimetals, every crystal of over 24 atoms, and those with Pr, Nd or a noble gas.", "properties": {"work of separation": {"bar": "missed, with an error in a change of 1.18 J/m², against a bar of 0.45 and 1.44 for predicting no change", "least_change_taken_as_resolved": "1.45 J/m²"}, "contact potential": {"bar": "missed, with an error in a change of 0.41 eV, against a bar of 0.30 and 0.82 for predicting no change", "least_change_taken_as_resolved": "0.45 eV"}}}, "warnings": ["Nothing tests how far the two crystals would react in time, or whether this interface could be grown. Other faces, endings or oxygen contents can give very different values."], "substrate": {"formula": "NbN", "space_group": "Fm-3m", "lattice_lengths_A": [4.404, 4.404, 4.404], "face": "(100)", "cells_in_the_ending": 1, "outer_planes_before_relaxing": "NbN, NbN at 2.2 Å", "on_the_relaxed_bare_face": "each element's outermost atom lies at a depth of 0.0 Å for N and 0.3 Å for Nb", "bare_work_function_eV": 3.12}, "film": {"formula": "LaMg2", "space_group": "Fd-3m", "lattice_lengths_A": [8.759, 8.759, 8.759], "face": "(100)", "cells_in_the_ending": 1, "outer_planes_before_relaxing": "Mg₂, La at 1.1 Å, Mg₂ at 2.2 Å", "on_the_relaxed_bare_face": "each element's outermost atom lies at a depth of 0.0 Å for Mg and 1.0 Å for La", "note": "The lattice lengths are the unstrained crystal's, and the bare levels the strained film's.", "bare_work_function_eV": 3.52}, "fit": "1 cell of LaMg₂(100) on 4 of NbN(100), with [01-1] along [011], in 38.8 Å² and 66 atoms; the film is strained by +0.6% and +0.6% in the plane and −0.1% along its normal", "values": {"work_of_separation_J_per_m2": 1.94, "shortest_distance_across_A": 2.12, "contact_potential_eV": 0.4}, "standard_errors": {}, "definitions": {"work_of_separation_J_per_m2": "The energy to part the interface into two relaxed slabs, with the film still strained.", "shortest_distance_across_A": "The shortest distance between an atom of the substrate and one of the film.", "contact_potential_eV": "The film's work function less the substrate's, on the bare faces that join."}, "search": ["the learned potential PET-MAD, with D3's dispersion, relaxed 30 placings of 3 pairs of endings, and has a work of separation of 1.97 J/m² for this one", "NbN ends, before relaxing and in one cell of its face, in NbN, NbN at 2.2 Å", "LaMg₂ ends, before relaxing and in one cell of its face, in Mg₂, La at 1.1 Å, Mg₂ at 2.2 Å"], "other_endings": ["in the same DFT with LaMg₂ ending in La, Mg₂ at 1.1 Å, La at 2.2 Å, which ranks 0.11 J/m² behind: contact potential −0.16 eV and work of separation 1.83 J/m², with a bare work function of 2.96 eV for LaMg₂ and Mg–N nearest across (its joined cell's furthest atom, of La, moved 1.93 Å; less sure, for a rearranged joined cell)", "in the same DFT with LaMg₂ ending in Mg, La at 1.1 Å, Mg₂ at 2.2 Å (the cut goes through a plane of Mg₂, and leaves it partly filled, with Mg), which ranks 0.32 J/m² behind: contact potential +0.11 eV and work of separation 1.69 J/m², with a bare work function of 3.23 eV for LaMg₂ and Mg–N nearest across (its joined cell's furthest atom, of Mg, moved 0.66 Å)"], "bonding": "shortest distance across 2.12 Å (Mg–N, the film's atom first); contacts within 1.17 times their covalent radii and 0.7 Å of both atoms' shortest: Mg–N 5.2 per nm² at 2.12 Å, La–N 5.2 per nm² at 2.87 Å, La–Nb 5.2 per nm² at 3.27 Å", "structure": {"cell_A": [[6.229, 0.0, 0.0], [0.0, 6.229, 0.0], [0.0, 0.0, 38.4]], "symbols": "Nb N Nb N Nb N Nb N Nb N Nb N Nb N Nb N Nb N Nb N Nb N Nb N Nb N Nb N Nb N Nb N Nb N Nb N Nb N Nb N Nb N Nb N Nb N Nb N La Mg Mg La Mg Mg La Mg Mg La Mg Mg La Mg Mg La Mg Mg", "substrate_atoms": 48, "positions_from_the_learned_potential_A": [[1.56, 1.56, 7.25], [0.01, 0.0, 6.97], [0.0, 0.0, 9.17], [1.56, 1.56, 9.36], [1.56, 1.56, 11.52], [0.0, -0.0, 11.52], [0.07, 0.26, 13.68], [1.83, 1.63, 13.7], [1.55, 1.72, 15.88], [0.18, 0.01, 15.83], [0.08, 0.13, 17.98], [1.7, 1.66, 18.04], [1.56, 4.67, 7.25], [0.01, 3.12, 6.97], [0.0, 3.12, 9.17], [1.56, 4.67, 9.36], [1.56, 4.67, 11.52], [0.0, 3.11, 11.52], [0.25, 3.18, 13.66], [1.64, 4.92, 13.79], [1.7, 4.71, 16.05], [0.01, 3.29, 15.83], [0.17, 3.24, 17.98], [1.62, 4.82, 18.33], [4.68, 1.56, 7.25], [3.12, 0.0, 6.97], [3.12, 0.0, 9.17], [4.67, 1.56, 9.36], [4.67, 1.56, 11.52], [3.11, -0.0, 11.52], [3.37, 0.07, 13.66], [4.74, 1.83, 13.69], [4.84, 1.56, 15.87], [3.14, 0.17, 15.9], [3.25, 6.21, 18.09], [4.76, 1.69, 18.03], [4.68, 4.67, 7.25], [3.12, 3.12, 6.97], [3.12, 3.12, 9.17], [4.67, 4.67, 9.36], [4.67, 4.67, 11.52], [3.11, 3.11, 11.52], [3.19, 3.38, 13.63], [4.91, 4.75, 13.78], [4.73, 4.84, 16.05], [3.27, 3.15, 15.89], [3.22, 3.37, 18.08], [4.85, 4.77, 18.33], [0.13, 1.69, 31.43], [3.24, 0.12, 30.66], [3.24, 3.26, 30.66], [0.13, 4.81, 29.63], [4.8, 1.69, 28.48], [1.69, 1.69, 28.47], [3.25, 4.8, 27.39], [0.13, 3.25, 26.34], [0.13, 0.13, 26.34], [3.25, 1.69, 25.24], [1.69, 4.81, 24.16], [4.81, 4.8, 24.15], [0.12, 1.69, 23.19], [3.25, 0.11, 22.01], [3.24, 3.25, 22.02], [0.13, 4.8, 20.75], [4.86, 1.71, 20.14], [1.62, 1.67, 20.14]], "relaxed_positions_A": [[1.56, 1.56, 7.25], [0.01, 0.0, 6.97], [0.0, 0.0, 9.17], [1.56, 1.56, 9.36], [1.56, 1.56, 11.52], [0.0, 0.0, 11.52], [0.17, -0.01, 13.67], [1.55, 1.71, 13.68], [1.56, 1.42, 15.86], [-0.13, -0.0, 15.83], [0.07, -0.03, 17.94], [1.58, 1.57, 18.03], [1.56, 4.67, 7.25], [0.01, 3.12, 6.97], [0.0, 3.12, 9.17], [1.56, 4.67, 9.36], [1.56, 4.67, 11.52], [0.0, 3.11, 11.52], [-0.18, 3.12, 13.67], [1.56, 4.54, 13.78], [1.55, 4.75, 16.02], [0.13, 3.11, 15.83], [-0.08, 3.15, 17.94], [1.47, 4.62, 18.36], [4.68, 1.56, 7.25], [3.12, 0.0, 6.97], [3.12, 0.0, 9.17], [4.67, 1.56, 9.36], [4.67, 1.56, 11.52], [3.11, 0.0, 11.52], [2.96, -0.01, 13.67], [4.67, 1.41, 13.68], [4.66, 1.69, 15.86], [3.22, 0.01, 15.92], [3.08, 6.06, 18.05], [4.64, 1.55, 18.03], [4.68, 4.67, 7.25], [3.12, 3.12, 6.97], [3.12, 3.12, 9.17], [4.67, 4.67, 9.36], [4.67, 4.67, 11.52], [3.11, 3.11, 11.52], [3.27, 3.12, 13.67], [4.66, 4.8, 13.78], [4.68, 4.59, 16.02], [3.0, 3.11, 15.92], [3.14, 3.28, 18.05], [4.75, 4.72, 18.36], [-0.01, 1.56, 31.6], [3.11, -0.01, 30.84], [3.11, 3.13, 30.84], [-0.0, 4.67, 29.8], [4.67, 1.56, 28.65], [1.56, 1.56, 28.65], [3.11, 4.67, 27.57], [-0.0, 3.12, 26.51], [-0.0, 0.0, 26.51], [3.11, 1.56, 25.42], [1.55, 4.67, 24.29], [4.67, 4.67, 24.29], [-0.0, 1.56, 23.3], [3.11, -0.01, 22.13], [3.11, 3.12, 22.13], [-0.0, 4.67, 20.83], [4.73, 1.54, 20.15], [1.5, 1.57, 20.15]], "largest_force_eV_per_A": 0.079}, "run_times": ["structure search with the learned potential PET-MAD and D3 (66 atoms): 162 s on 16 vCPUs (AMD EPYC).", "r²SCAN+rVV10 relaxation of a slab in our DFT code, 12 runs (18 to 66 atoms): 23 to 745 s each on 16 vCPUs (AMD EPYC, Intel Xeon).", "r²SCAN+rVV10 single point of a slab in our DFT code, 7 runs (18 to 66 atoms): 21 to 150 s each on 16 vCPUs (AMD EPYC, Intel Xeon)."]}